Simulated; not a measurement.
{"material": "amorphous Si₉₃Al₇ oxynitride with 93% N", "nominal_atomic_percent": {"Al": 2.99, "N": 53.28, "O": 4.01, "Si": 39.72}, "how_its_cells_were_made": "The learned potential PET-MAD-S 1.6 cooled 6 melts of about 101 atoms (starting temperature 3800 to 4400 K) at 83 to 96 K/ps, with its pressure corrected to DFT's, to 45% of their starting temperature, and then to 300 K in a few ps. VASP, in r²SCAN+rVV10 without spin, then relaxed each glass's atoms and volume at 0 K. Springs kept the hot anions from pairing. So fast a quench leaves more disorder than a real glass has, and the composition may really crystallise or unmix.", "cell": "Number 2 of 6. One cell's values scatter about the glass's.", "atoms_in_the_cell": {"Al": 3, "N": 55, "O": 4, "Si": 41}, "structure": {"method": "A learned potential's quench, last relaxed in r²SCAN+rVV10 by our DFT code.", "cubic_cell_side_angstrom": 10.443, "positions_angstrom": {"Al": [[0.9, 4.17, 6.42], [2.79, 9.11, 6.12], [1.36, 7.43, 2.54]], "N": [[0.75, 8.41, 9.23], [8.73, 0.9, 2.53], [8.09, 8.4, 2.08], [7.86, 1.77, 9.27], [5.76, 8.9, 9.23], [8.3, 1.79, 5.01], [6.28, 3.79, 0.29], [8.85, 9.05, 4.54], [2.43, 3.99, 2.94], [5.31, 2.15, 5.18], [2.96, 9.47, 8.18], [5.48, 5.09, 2.95], [7.1, 3.24, 2.91], [7.66, 10.42, 7.74], [3.66, 2.69, 6.76], [4.15, 0.54, 10.4], [6.89, 4.22, 5.28], [2.95, 6.56, 2.9], [1.61, 10.27, 0.96], [0.79, 8.5, 6.32], [2.12, 5.27, 5.56], [5.3, 6.18, 9.24], [2.3, 0.56, 6.26], [3.69, 7.53, 5.85], [0.06, 0.34, 4.78], [2.15, 1.55, 8.93], [4.68, 2.2, 2.23], [2.32, 1.12, 3.53], [4.02, 9.81, 2.43], [5.29, 7.45, 1.4], [4.45, 9.92, 5.57], [8.74, 8.06, 7.94], [9.12, 3.24, 0.73], [9.4, 4.13, 6.36], [6.6, 3.06, 7.4], [4.02, 4.92, 0.93], [6.08, 8.25, 3.97], [10.38, 0.1, 8.03], [6.21, 7.79, 6.81], [9.15, 10.02, 0.04], [9.57, 3.69, 3.47], [0.8, 2.75, 5.34], [2.32, 6.48, 8.15], [5.13, 0.8, 7.8], [1.28, 4.95, 0.28], [2.36, 2.47, 1.05], [9.23, 5.68, 1.58], [1.46, 8.9, 3.62], [4.77, 5.21, 6.74], [7.49, 5.59, 7.83], [0.14, 7.91, 1.27], [1.52, 3.97, 8.08], [8.16, 6.23, 3.9], [6.36, 10.19, 1.63], [9.93, 5.5, 9.19]], "O": [[8.09, 7.06, 10.19], [0.57, 6.04, 3.54], [4.0, 3.6, 9.19], [3.38, 7.87, 10.21]], "Si": [[5.03, 7.62, 10.14], [1.67, 0.36, 7.85], [7.09, 8.82, 7.89], [5.13, 3.51, 6.4], [8.73, 2.66, 2.36], [8.95, 0.38, 4.22], [5.45, 8.84, 2.43], [0.35, 9.26, 0.28], [6.93, 5.03, 3.81], [3.21, 6.1, 6.57], [2.2, 5.36, 3.9], [6.7, 1.43, 7.95], [4.28, 1.06, 6.2], [8.92, 0.37, 8.94], [4.93, 4.66, 9.95], [9.6, 3.0, 5.1], [2.32, 10.05, 2.67], [4.53, 10.13, 8.92], [10.0, 4.78, 0.35], [5.63, 3.62, 1.96], [5.15, 8.4, 5.52], [7.72, 3.08, 10.24], [1.25, 5.34, 8.97], [8.08, 10.05, 1.48], [2.46, 4.16, 1.17], [2.86, 2.96, 8.21], [7.79, 4.25, 6.81], [1.43, 1.28, 4.98], [6.81, 2.57, 4.6], [4.4, 6.16, 2.12], [8.99, 7.31, 1.11], [8.63, 6.52, 8.73], [2.98, 2.39, 2.67], [0.21, 9.1, 4.83], [5.89, 6.24, 7.58], [4.88, 0.6, 1.5], [9.53, 5.38, 3.2], [2.5, 1.09, 0.08], [10.31, 8.77, 7.74], [7.78, 7.97, 3.73], [2.38, 8.01, 8.94]]}}, "density": {"method": "The volume that VASP's r²SCAN+rVV10 gave after the learned potential's quench.", "known_error": "It was 4% from the measured density (root mean square) in 45 oxide glasses and dense films.", "g_per_cm3": 3.01}, "thermal_conductivity": {"method": "Calculated by the harmonic theory of Allen and Feldman, in r²SCAN+rVV10 without spin, by our plane-wave PAW DFT code. That relaxed the cell's atoms again at its volume, to 0.003 eV/Å, and found its force constants by perturbation theory, at 500 eV and Γ. They were interpolated to 4×4×4 wavevectors, with the long-ranged forces of the Born charges. A mode's diffusivity sums its couplings to the others by the heat flux, and we gave that sum's delta function a Gaussian's standard deviation of 1.8 meV, which is four spacings of the lower half of the modes. The modes have Bose–Einstein statistics, and the structure is frozen at every temperature. Anharmonicity, the long free paths of sound waves, any electrons' heat and a film's interfaces are left out.", "known_error": "It usually reads low, and it failed its check on films. For about 55 bulk oxide glasses at room temperature, it gave a median 0.8 of the measured value, and 0.65 to 1.1 for eight in ten. About a quarter of those were measured as diffusivities, which we multiplied by our own heat capacities. For 19 oxide and nitride films the median was 0.8 too, but that range was 0.5 to 1.6, and it predicted the changes between one laboratory's films no better than assuming none. In–Zn and In–Ga–Zn oxides read 0.45 to 0.75, and no oxide of Hf or Zr could be checked. Other temperatures are nearly unchecked, and the cold values can be much lower still, as Si₃N₄'s was at 100 K.", "cautions": ["Some of these results are doubtful; see the notes after them."], "at_300_k_w_per_m_k": 1.44, "along_x_y_and_z_at_300_k_w_per_m_k": [1.51, 1.53, 1.28], "by_temperature_w_per_m_k": {"100 K": 0.509, "150 K": 0.835, "200 K": 1.09, "250 K": 1.29, "300 K": 1.44, "400 K": 1.64, "500 K": 1.76, "600 K": 1.83}, "notes_on_the_results": {"cautions": ["In this cell, halving or doubling the Gaussian changes the value at 100 K by 21%."]}}, "dielectric_response": {"method": "Perturbation theory in r²SCAN+rVV10 by our DFT code, on a shifted 2×2×2 mesh, with the ions' part from the harmonic modes at Γ. One soft mode can dominate that part in a cell.", "known_error": "These weren't themselves checked against measurements. In 356 oxide cells both constants were a median 2% above those of a method in VASP, whose static constant erred by about 25% against measured oxides. That one was 1.6 to 1.8 times too high for five of nine films with much La or Zr, and only 0.4 to 0.6 of the four highest measured constants, those of Nb₂O₅, SrTa₂O₆, LaLuO₃ and a bismuth borate.", "electronic_dielectric_constant": 4.07, "static_dielectric_constant": 8.26, "mean_born_charges_e": {"Al": 2.8, "N": -2.44, "O": -2.08, "Si": 3.27}}, "run_times": ["r²SCAN+rVV10 relaxation, perturbation theory with a field and Allen–Feldman sums in our DFT code (103 atoms): 354 s on 16 vCPUs (AMD EPYC)."]}